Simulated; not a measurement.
{"formula": "CuFeS2", "space_group": "I-42d", "property": "the optical frequencies, with the atoms that move in each", "method": {"name": "lattice dynamics at Γ, starting from the crystal as relaxed in BLYP", "program": "our DFT code", "run_in": "BLYP", "as_run": ["Our DFT code calculated the vibrations at Γ by perturbation theory in BLYP, for the relaxed crystal, in its magnetic order."], "in_general": "The harmonic frequencies at the zone centre of the primitive cell are calculated in the ground state's own method and magnetic order, for a metal or an insulator. They leave out the longitudinal shift, anharmonicity and the rest of the zone, so they can't show that a crystal is stable. Against 15 or more crystals' measurements, r²SCAN's and HSE06's highest frequency was typically 2 or 3% off, more if soft. Our DFT code gives the force constants, or VASP the forces on displaced atoms, from which our own scripts take them. The scripts impose the crystal's symmetry and the acoustic sum rule, and find the modes.", "caveats": ["The ground state's runs didn't search the filling of the open d or f shell, so a state of lower energy, perhaps with a gap, may have been missed."]}, "notes": ["Our DFT code calculated the vibrations at Γ by perturbation theory in BLYP, for the relaxed crystal, in its magnetic order."], "values": {"lowest_optical_vibration_at_Γ_in_cm⁻¹": 84, "highest_vibration_at_Γ_without_the_longitudinal_shift_in_cm⁻¹": 329}, "structure": {"cell": {"a": 5.372, "c": 10.611}, "sites": [["Cu", "4a", 0, 0, 0], ["Fe", "4b", 0, 0, 0.5], ["S", "8d", 0.2622, 0.25, 0.125]], "relaxed_in": "BLYP", "starting_structure": "a measured one from the Crystallography Open Database"}, "notes_on_the_results": {"notes": ["Optical vibrations at Γ in cm⁻¹, each with the element that has the largest share of its kinetic energy: 84 (×2, 80% Cu), 91 (72% Cu), 93 (50% Cu), 110 (×2, 48% Fe), 163 (×2, 42% Fe), 177 (53% Fe), 228 (77% S), 229 (×2, 82% S), 256 (100% S), 266 (100% S), 279 (×2, 59% S), 297 (71% S), 305 (100% S), 313 (×2, 70% S), 329 (73% S).", "Each element's frequency in cm⁻¹, if one of its atoms moved in every primitive cell, all in step, with the other atoms held, as a root mean square over sites and directions: Cu 118, Fe 200 and S 250. The root mean square of all the frequencies at Γ, with the three acoustic ones as zero, is 212 cm⁻¹."]}, "run_times": {"this_calculation": ["Our DFT code, BLYP DFPT Γ-point phonons with their ground state (8 atoms, 600 k-points, spin-polarised): 22 min on 16 vCPUs (Intel Xeon)."]}}